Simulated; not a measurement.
{"formula": "VRhPt", "space_group": "C2/m", "property": "relaxed structure and formation energy", "method": {"name": "r²SCAN", "program": "dft", "known_error": "On magnetic metals in our tests, it missed measured formation enthalpies by 0.08 eV per atom and volumes by 2% on average. Its competing phases and elements may have used any of our builds. Put on one zero, their energies agreed within 0.13 meV per atom in nine of ten, but about one magnetic run in fifty ended in another state."}, "notes": ["A learned potential took the relaxation's first steps, and DFT finished it. No distortion of lower symmetry was looked for, except any that an order of spins or orbitals brings, so the crystal may be unstable against one.", "The values with spin–orbit coupling rest on a further run, with no atom moved and the spins started along c. All the others leave it out.", "The hull is built from a list of measured and predicted phases of these elements, in the same method. Most of those were relaxed by a learned potential and then loosely by DFT, which in a few left the potential's cell as it was.", "In our tests the cohesive energies of 22 transition metals missed by 0.4 eV per atom on average, and a compound carries its elements' errors in proportion.", "The states at the Fermi level are averaged over about 0.1 eV.", "The formation energy is relative to bcc V, fcc Rh and fcc Pt.", "Our list of phases has no other structure of this formula, so none was compared."], "caution": "Some of these results are doubtful; see the notes after them.", "values": {"formation_energy_eV_per_atom": -0.52, "energy_above_hull_meV_per_atom": 26, "cohesive_energy_eV_per_atom": 5.78, "band_gap_eV": 0.0, "states_at_fermi_level_per_eV_per_atom": 0.57, "unenhanced_sommerfeld_coefficient_mJ_per_K2_per_mol_of_atoms": 1.34, "density_g_per_cm3": 13.7, "volume_Å3_per_atom": 14.1, "magnetic_order": "antiferromagnetic", "kind_of_order_is_decided_in_this_method": true, "net_moment_μB_per_formula_unit": 0.0, "formation_energy_with_spin_orbit_eV_per_atom": -0.513, "band_gap_with_spin_orbit_eV": 0.0, "states_at_fermi_level_with_spin_orbit_per_eV_per_atom": 0.57, "dimensions_of_bonding": 3, "is_polar": false, "nearest_neighbours_Å": {"V–Rh": 2.52, "V–Pt": 2.66}, "neighbours": {"V": "3 Rh (1 at 2.52 and 2 at 2.53 Å), 6 Pt (2 at 2.66 and 4 at 2.71 Å) and 2 V at 2.75 Å", "Rh": "3 V (1 at 2.52 and 2 at 2.53 Å), 6 Rh (2 at 2.62, 2 at 2.67 and 2 at 2.75 Å) and 3 Pt (2 at 2.95 and 1 at 3.00 Å) [cuboctahedron]", "Pt": "6 V (2 at 2.66 and 4 at 2.71 Å), 4 Pt (2 at 2.75, 1 at 2.79 and 1 at 2.89 Å) and 3 Rh (2 at 2.95 and 1 at 3.00 Å)"}, "lowest_mixture_of_other_formulas": [{"formula": "V2Rh5Pt", "space_group": "Amm2", "share_of_atoms": 0.533, "formation_energy_eV_per_atom": -0.453, "structure_is_from": "OQMD"}, {"formula": "VPt", "space_group": "Pmma", "share_of_atoms": 0.267, "formation_energy_eV_per_atom": -0.678, "structure_is_from": "the Materials Project"}, {"formula": "VPt2", "space_group": "Immm", "share_of_atoms": 0.2, "formation_energy_eV_per_atom": -0.615, "structure_is_from": "the Materials Project"}], "energy_above_that_mixture_meV_per_atom": 26}, "structure": {"cell": {"a": 13.914, "b": 2.746, "c": 4.528, "beta": 102.01}, "sites": [["V", "4i", 0.1043, 0, 0.3101], ["Rh", "4i", 0.2485, 0, 0.7523], ["Pt", "4i", 0.4371, 0, 0.2164]], "relaxed_in": "r²SCAN", "before_relaxation": {"source": "a calculated one from the Alexandria database", "space_group": "C2/m", "cell": {"a": 14.048, "b": 2.741, "c": 4.584, "beta": 102.32}, "sites": [["V", "4i", 0.1038, 0, 0.3124], ["Rh", "4i", 0.2478, 0, 0.7523], ["Pt", "4i", 0.4371, 0, 0.2152]]}}, "notes_on_the_results": {"notes": ["Only some starts reach its moments, and DFT often gives such a metal moments that the real one lacks, so this one's may not be real."]}, "run_times": {"relaxation_and_ground_state": ["The learned potential PET-OMat, first guess at the structure, which DFT may not use (6 atoms): 7 s on 4 vCPUs (Intel Xeon).", "r²SCAN single point, 11 runs (6 atoms): from 6 s (480 k-points, light settings) to 23 s (1,188 k-points) on 4 vCPUs (AMD EPYC), summing to 2.2 min.", "r²SCAN single point, 12 runs (spin-polarised): from 11 s (12 atoms, 196 k-points, light settings) to 27 s (12 atoms, 240 k-points, light settings) on 16 vCPUs (AMD EPYC), summing to 4.0 min.", "r²SCAN relaxation, 6 runs (6 atoms): from 12 s (1,188 k-points, 4 steps) to 33 s (1,188 k-points, spin-polarised, 5 steps) on 16 vCPUs (AMD EPYC), summing to 2.5 min.", "r²SCAN single point with band energies (6 atoms, 1,188 k-points, bands at 696 k-points, spin-polarised): 35 s on 16 vCPUs (AMD EPYC).", "r²SCAN single point with density of states (6 atoms, 225 k-points, 1,800-point k-mesh for the density of states, spin-polarised): 26 s on 16 vCPUs (AMD EPYC).", "r²SCAN+SOC single point with density of states (6 atoms, 225 k-points, 1,800-point k-mesh for the density of states): 68 s on 16 vCPUs (AMD EPYC).", "Together these used 2.4 vCPU-hours."]}}